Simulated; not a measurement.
{"formula": "Bi2Mg4O9", "space_group": "P-3c1", "property": "point defect", "of": {"defect": "Al on Mg's site", "site": ["Mg", "4d", "1/3", "2/3", 0.0166]}, "method": {"name": "HSE06 supercell at one k-point, with the atoms held where r²SCAN left them after a search in PBEsol, and corrected for its size", "program": "VASP 6.6.1, with our DFT code for the band gap and the permittivities, and pydefect 0.10.1 for the correction", "known_error": "Twenty donors' levels were 0.13 eV from measured ones on average, but the eight deeper than 0.1 eV were 0.3 off and the worst 1.2."}, "notes": ["Charges from +1 to −1 were calculated, in a supercell of 120 atoms whose images lie 10.6 Å apart. There, at one mean-value k-point, away from Γ, VASP relaxed eleven defect structures with PBEsol, and then, with r²SCAN, the best at each charge that the defect held. A relaxation stops, often at its first step in the second functional, once it is predicted to gain under 4 meV more in the first or 8 meV in the second, and that gain is counted. One that runs out of steps may have up to 50 meV left. The size correction (after Kumagai and Oba) uses a static permittivity of 9.8 to 13.7 by axis. Of two sites it is on the one that is lowest at a charge of +1, by 0.25 eV in PBEsol. Its other charges were started only there, and on another site its levels may differ.", "Only the nearest neighbours are listed, so longer bonds may be left out.", "In such a compound of Bi, HSE06's gap may be too wide as well as too narrow, and the levels' depths err with it.", "The remaining notes are on the crystal's structure and ground state.", "The gap in r²SCAN is typically 20 to 30% too narrow, by our tests."], "caution": "Some of these results are doubtful; see the notes after them.", "structure": {"cell": {"a": 5.287, "c": 14.23}, "sites": [["Bi", "4c", 0, 0, 0.1406], ["Mg", "4d", "1/3", "2/3", 0.0166], ["Mg", "4d", "1/3", "2/3", 0.3124], ["O", "6f", 0.2966, 0, 0.25], ["O", "12g", 0.0298, 0.3704, 0.9163]], "relaxed_in": "r²SCAN", "starting_structure": "a calculated one from the Alexandria database"}, "values": {"host_band_gap_eV": 2.85, "stable_charges": [1, 0], "further_charges_may_be_stable": true, "transition_levels": [{"charges": "+1/0", "above_valence_band_eV": null, "below_conduction_band_eV": null}]}, "ground_state": {"method": "r²SCAN", "program": "our DFT code", "energy_above_hull_meV_per_atom": 0, "magnetic_order": "none"}, "notes_on_the_results": {"notes": ["VASP then ran HSE06 on two of the defect's structures and on the perfect cell, with the atoms held. Those are the states that were stable in r²SCAN or might become so, and the hybrid hasn't tested any other charge. The valence-band top is the perfect cell's highest level, moved by r²SCAN's step from its k-point to the true top, and the gap of 2.8 eV is HSE06's by our DFT code. These values leave out spin–orbit coupling, which widens the ground state's gap by 0.04 eV.", "As the Fermi level rises through the gap, the defect's charge goes from +1 to 0. (+1/0) isn't settled: at a charge of 0, the search for a trapped electron found only one that has at most a quarter of its orbital on any one atom, and whose depth this method can't give. Such a carrier can still be a small polaron that one atom shares with its neighbours. By r²SCAN or r²SCAN+rVV10, with the self-interaction taken out, most that we examined had over two thirds of their orbital on seven atoms. It isn't known whether the defect can turn negative.", "Counting from the valence-band top, the study from r²SCAN's energies, in the same gap, has (+1/0) not settled.", "At a charge of +1, it has 6 O at 1.93 to 1.99 Å, where Mg had 6 O at 2.06 to 2.13 Å.", "In HSE06 some of the charge is in a band at a charge of 0, so that state is left out.", "At a charge of −1 the extra electrons spread widely from each of the search's usual starting structures that settled in PBEsol, whose conduction band lies too low. So four distorted starting structures were relaxed again at a k-point where that band lies 0.49 eV higher. None gave a settled structure with those electrons localised in the gap. A DX centre isn't ruled out.", "These further numbers aren't settled. A state at a charge of 0 isn't counted, since some of the charge is in a band. If it is counted, then by HSE06's own states, at +1 and 0, (+1/0) lies 0.10 eV inside the conduction band. The energy of an electron in a wide orbital depends on the cell. At its one k-point, the perfect crystal's lowest empty level lies 0.34 eV above the conduction-band bottom, and the electron gains up to 0.09 eV by exchange with itself."]}, "run_times": {"this_property": ["Our DFT code, HSE06 single point with band energies (30 atoms, 36 k-points, bands at 1 k-point): 78 s on 16 vCPUs (AMD EPYC).", "Our DFT code, r²SCAN single point with band energies (30 atoms, 72 k-points, bands at 4 k-points): 20 s on 4 vCPUs (AMD EPYC).", "Our DFT code, r²SCAN DFPT Γ-point phonons, permittivity and Born charges with their ground state (30 atoms, 50 k-points, further k-points of its own for the field's response): 2.0 min on 16 vCPUs (AMD EPYC).", "pydefect, finite-size charge corrections, 15 runs: 2 to 5 s each on 4 vCPUs, summing to 46 s.", "Its runs, timed or not, include those on the perfect crystal, and the semilocal search for the defect's structures."]}}